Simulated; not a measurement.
{"formula": "Zn2O(SO4)", "space_group": "C2/m", "property": "Bader charges", "method": {"name": "r²SCAN, with Bader's analysis of the density", "program": "our DFT code", "known_error": "In our tests on over 100 crystals, our DFT code's and VASP's mean charges of an element differed by 0.01 e in the median, and by about 0.3 e at most, in perchlorates, where our DFT code's match a calculation with all the electrons."}, "notes": ["Sites are numbered by element in the order of the structure's list, and are given only where an element's atoms differ by 0.05 e or more.", "A Bader charge is not an oxidation state: in a salt it's usually smaller, and in an alloy it also counts how the atoms share the space.", "Our own script averages the atoms' charges, and gives any maximum of the density on a bond between two like atoms of a non-metal or metalloid to those atoms.", "The remaining notes are on the crystal's structure and ground state.", "The gap in r²SCAN is typically 20 to 30% too narrow, by our tests."], "values": {"mean_charges_e": {"Zn": 1.41, "S": 4.09, "O": -1.38}, "charges_of_unlike_sites_e": {"O1": -1.25, "O2": -1.42, "O3": -1.43, "O4": -1.4}, "mean_basin_volumes_Å3": {"Zn": 10.0, "S": 3.5, "O": 14.8}}, "structure": {"cell": {"a": 9.685, "b": 6.172, "c": 7.626, "beta": 119.27}, "sites": [["Zn", "4e", 0.25, 0.25, 0], ["Zn", "4i", 0.0718, 0, 0.2184], ["S", "4i", 0.3886, 0, 0.6877], ["O", "4i", 0.1539, 0, 0.0294], ["O", "4i", 0.2811, 0, 0.4711], ["O", "4i", 0.3023, 0, 0.8028], ["O", "8j", -0.006, 0.3058, 0.7433]], "relaxed_in": "r²SCAN", "starting_structure": "a calculated one from the Open Quantum Materials Database"}, "ground_state": {"method": "r²SCAN", "program": "our DFT code", "energy_above_hull_meV_per_atom": 14, "magnetic_order": "none"}, "run_times": {"this_property": ["Our DFT code, r²SCAN single point with Bader charges (16 atoms, 192 k-points): 11 s on 16 vCPUs (AMD EPYC)."]}}